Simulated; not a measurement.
{"formula": "Mg5Al(OH)13·4H2O", "space_group": "P1", "property": "effective masses", "method": {"name": "r²SCAN+rVV10 without spin–orbit coupling or phonons, as the bare bands' conductivity masses, averaged over each edge's carriers at 300 K", "program": "The DFT code and BoltzTraP2 26.3.1", "known_error": "In our tests against HSE06 with spin–orbit coupling, r²SCAN's mean masses were 8% off for the electrons of 12 semiconductors and 13% off for the holes of nine, which were mostly too light."}, "notes": ["The layers lie in the ac plane.", "A carrier's mass is the harmonic mean over directions.", "The distance to the next band is the least at one k-point, among the states within 0.1 eV of the edge.", "Values are capped at 50 mₑ. A heavier mass is only rough, and the interpolation's noise can make it far too light.", "Coordinates of k are in the reciprocal axes of the conventional cell.", "The remaining notes are on the crystal's structure and ground state.", "The gap in r²SCAN+rVV10 is typically 20 to 30% too narrow, by our tests."], "values": {"electron_mass_mₑ": 1.0, "electron_masses_by_direction_mₑ": {"along a": 0.71, "at 2° from the normal to the ac plane": 0.85, "normal to the ab plane": 3.5}, "electron_mass_within_layers_mₑ": 1.2, "electron_density_of_states_mass_mₑ": 1.0, "effective_density_of_conduction_states_at_300_K_per_cm3": 2.6e+19, "conduction_bottom_at": "Γ", "distance_to_the_next_conduction_band_eV": 1.03, "hole_mass_mₑ": 2.8, "hole_masses_by_direction_mₑ": {"along a": 0.94, "at 6° from c": "over 50", "at 6° from the normal to the ac plane": "over 50"}, "hole_mass_within_layers_mₑ": 1.9, "hole_density_of_states_mass_mₑ": 6.0, "effective_density_of_valence_states_at_300_K_per_cm3": 3.7e+20, "valence_top_at": "zone-boundary point k = (0, 0.5, 0)", "distance_to_the_next_valence_band_eV": 0.07}, "structure": {"cell": {"a": 3.05, "b": 7.621, "c": 16.033, "alpha": 91.52, "beta": 90.14, "gamma": 100.63}, "sites": [["Mg", "1a", 0, 0, 0], ["Mg", "1a", 0.0122, 0.0109, 0.6684], ["Mg", "1a", 0.4958, 0.979, 0.5], ["Mg", "1a", 0.5078, 0.0105, 0.8367], ["Mg", "1a", 0.9915, 0.9742, 0.3324], ["Al", "1a", 0.4912, 0.9839, 0.1657], ["O", "1a", 0.0578, 0.1119, 0.218], ["O", "1a", 0.0633, 0.1258, 0.5516], ["O", "1a", 0.1021, 0.5173, 0.7815], ["O", "1a", 0.071, 0.1492, 0.8962], ["O", "1a", 0.4552, 0.4773, 0.2465], ["O", "1a", 0.4324, 0.8496, 0.2632], ["O", "1a", 0.4398, 0.8627, 0.6135], ["O", "1a", 0.4377, 0.8663, 0.9464], ["O", "1a", 0.5108, 0.459, 0.6267], ["O", "1a", 0.5314, 0.5014, 0.9396], ["O", "1a", 0.5532, 0.1235, 0.0718], ["O", "1a", 0.5561, 0.1136, 0.3855], ["O", "1a", 0.5936, 0.169, 0.7208], ["O", "1a", 0.7184, 0.4986, 0.0966], ["O", "1a", 0.9282, 0.8588, 0.1167], ["O", "1a", 0.9278, 0.8356, 0.4393], ["O", "1a", 0.9468, 0.8805, 0.7777], ["H", "1a", 0.148, 0.2529, 0.5488], ["H", "1a", 0.1485, 0.2409, 0.2248], ["H", "1a", 0.1999, 0.2731, 0.9067], ["H", "1a", 0.2872, 0.5174, 0.732], ["H", "1a", 0.3141, 0.5253, 0.8272], ["H", "1a", 0.4137, 0.7211, 0.2568], ["H", "1a", 0.4237, 0.7396, 0.6261], ["H", "1a", 0.439, 0.74, 0.9417], ["H", "1a", 0.5291, 0.3428, 0.6526], ["H", "1a", 0.5651, 0.4864, 0.1852], ["H", "1a", 0.5904, 0.5006, 0.0022], ["H", "1a", 0.5954, 0.2531, 0.0803], ["H", "1a", 0.6071, 0.2409, 0.3911], ["H", "1a", 0.7291, 0.4715, 0.276], ["H", "1a", 0.7479, 0.273, 0.7518], ["H", "1a", 0.8181, 0.5081, 0.614], ["H", "1a", 0.82, 0.4943, 0.9164], ["H", "1a", 0.853, 0.7268, 0.1093], ["H", "1a", 0.8668, 0.7084, 0.4431], ["H", "1a", 0.9489, 0.7542, 0.778], ["H", "1a", 1.0291, 0.4871, 0.0957]], "relaxed_in": "r²SCAN+rVV10", "starting_structure": "a calculated one from the Alexandria database"}, "ground_state": {"method": "r²SCAN+rVV10", "program": "dft", "energy_above_hull_meV_per_atom": 24, "magnetic_order": "none"}, "notes_on_the_results": {"notes": ["The valence band comes within 0.02 eV of its top at Γ too.", "Holes, whose edge lies at the zone-boundary point k = (0, 0.5, 0): 0.94 mₑ along a, 1800 at 6° from c and 2400 at 6° from the normal to the ac plane, with a harmonic mean of 2.81. Within the layers the mass runs from 0.94 mₑ along a to 1800 along c, with a harmonic mean of 1.88, or 1.84 with the heavier counted as 50. Their band comes within 0.02 eV of that edge at Γ, where the gap counts as direct. Their density-of-states mass, with all bands and valleys, is 6.03 mₑ. At the edge's own wavevector, the next band lies 0.09 eV lower. Among the states within 0.1 eV of the edge, that vertical distance falls to about 0.07 eV."]}, "run_times": {"this_property": ["r²SCAN+rVV10 single point with band energies, 5 runs (44 atoms, 28 k-points): from 30 s (bands at 82 k-points) to 93 s (bands at 263 k-points) on 16 vCPUs, summing to 4.8 min.", "BoltzTraP2, band interpolation and Boltzmann transport (44 atoms, 5 bands, 506 irreducible k-points): 6 s on 4 vCPUs (AMD EPYC).", "Together these used 77 vCPU-minutes."]}}